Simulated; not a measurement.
{"formula": "NbPdSi", "space_group": "Pnma", "property": "surface energy and work function", "of": {"face": "(0 0 1)", "termination": "Pd, with Si at 0.50 Å beneath it as cut"}, "method": {"name": "r²SCAN on a slab", "program": "dft", "known_error": "In our r²SCAN tests, work functions were 0.2 eV too low on average and up to 0.7 (37 faces of 16 crystals), and five elements' mean surface energies within 21% of measurement; compounds' are untested."}, "notes": ["The surface stress is rough: in our test on one face of a metal, it went from 0.8 to 1.9 N/m with the mesh and the thickness.", "The slab is bare and stoichiometric. A learned potential (PET-OMat) chose its cut and starting positions, from which r²SCAN relaxed it. A reconstruction may have been missed, and no other thickness was tried."], "values": {"surface_energy_J_per_m2": 2.34, "work_function_eV": 4.41, "tensile_surface_stress_averaged_over_directions_N_per_m": 2.6, "outer_atoms_move_out_from_slab_middle_A": {"Pd": -0.12}}, "structure": {"cell": {"a": 6.463, "b": 3.755, "c": 7.447}, "sites": [["Nb", "4c", 0.0275, 0.25, 0.1637], ["Pd", "4c", 0.1479, 0.25, 0.5624], ["Si", "4c", 0.2692, 0.25, 0.8697]], "relaxed_in": "r²SCAN", "starting_structure": "a calculated one from the Materials Project", "slab": {"atoms": 24, "thickness_A": 14.9, "surface_cell": {"a": 3.75, "b": 6.46, "gamma": 90.0}}}, "ground_state": {"method": "r²SCAN", "program": "dft", "energy_above_hull_meV_per_atom": 0, "magnetic_order": "none"}, "notes_on_the_results": {"notes": ["The cut breaks 16.5 Nb–Pd (2.98 to 3.07 Å), 16.5 Pd–Si (2.42 Å), 8.2 Nb–Nb (3.10 Å), 8.2 Nb–Si (2.69 Å) and 8.2 Pd–Pd (2.84 Å) bonds per nm², for the two new faces together.", "Another cut of this face gives 2.37 J/m²."]}, "run_times": {"this_property": ["The learned potential PET-OMat, first guess at the structure, which DFT may not use (12 atoms): 8 s on 4 vCPUs (Intel Xeon).", "The learned potential PET-OMat, screening and relaxations of candidate slabs, 3 runs (at most 112 atoms): from 41 s (1 face) to 2.4 min (13 faces) on 16 vCPUs, summing to 4.3 min.", "r²SCAN relaxation in a fixed cell, 4 runs (cell with vacuum): from 26 s (24 atoms, 50 k-points, 5 steps) to 97 s (60 atoms, 20 k-points, 6 steps) on 16 vCPUs (AMD EPYC), summing to 3.5 min.", "r²SCAN single point, 7 runs: from 17 s (12 atoms, 1,215 k-points) to 94 s (60 atoms, 48 k-points, cell with vacuum) on 16 vCPUs, summing to 4.4 min.", "Together these used 3.3 vCPU-hours.", "These runs were for 4 cuts of its faces together."]}}